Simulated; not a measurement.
{"formula": "ScTi4Te8", "space_group": "R-3m", "property": "magnetic ground state among collinear orders", "method": {"name": "r²SCAN+rVV10", "program": "dft", "known_error": "On metals with no moment on V to Ni or in an f shell in our tests, it told rightly whether a magnet has a net moment or is an antiferromagnet in 4 of 7, gave moments to 7 of 18 that have no magnetic order, and made weak magnets' moments several times too large. Its competing phases and elements may have used any of our builds. Put on one zero, their energies agreed within 0.13 meV per atom in nine of ten, but about one magnetic run in fifty ended in another state."}, "notes": ["The moments are spins alone, and a site's is that within a sphere whose radius is about 0.4 of its atom's shortest bond.", "A label such as Ti1 counts that element's sites, in the structure's order.", "The values with spin–orbit coupling rest on a further run, with no atom moved and the spins started along c. All the others leave it out.", "r²SCAN+rVV10 can give a metal moments that are too large, or that the real one lacks, and can choose the wrong order."], "caution": "Some of these results are doubtful; see the notes after them.", "structure": {"cell": {"a": 7.782, "c": 20.295}, "sites": [["Sc", "3a", 0, 0, 0], ["Ti", "3b", 0, 0, 0.5], ["Ti", "9d", 0.5, 0, 0.5], ["Te", "6c", 0, 0, 0.2478], ["Te", "18h", 0.1637, 0.8363, 0.5825]], "relaxed_in": "r²SCAN+rVV10", "starting_structure": "a calculated one from the Alexandria database"}, "values": {"magnetic_order": "antiferromagnetic", "kind_of_order_is_decided_in_this_method": true, "net_moment_μB_per_formula_unit": 0.0, "site_moments_μB": {"Ti1": [0.95, -0.95], "Ti2": [0.61, -0.61], "Te1": [0.08, -0.08], "Te2": [0.05, -0.05]}, "with_spin_orbit": {"sizes_of_spin_moments_μB": {"Ti": {"from": 0.62, "to": 0.96}}}, "without_it_on_the_same_k_points": {"sizes_of_spin_moments_μB": {"Ti": {"from": 0.6, "to": 0.94}}}, "list_of_orders": [{"order": "the ground state's order (spins opposed in none of the Ti1–Ti2 pairs at 3.88 Å, none of the Ti2–Ti2 pairs at 6.73 Å and all of the Ti1–Ti2 pairs at 7.14 Å)", "energy_meV_per_magnetic_atom": -4.5}, {"order": "parallel spins", "energy_meV_per_magnetic_atom": 0}, {"order": "spins opposed in 1/3 of the Ti1–Ti2 pairs at 3.88 Å, 2/3 of the Ti2–Ti2 pairs at 6.73 Å and 2/3 of the Ti1–Ti2 pairs at 7.14 Å (0.4 to 0.8 μB on Ti)", "energy_meV_per_magnetic_atom": 8.5}, {"order": "spins opposed in all of the Ti1–Ti2 pairs at 3.88 Å, none of the Ti2–Ti2 pairs at 6.73 Å and none of the Ti1–Ti2 pairs at 7.14 Å (0.4 μB on Ti)", "energy_meV_per_magnetic_atom": 26}]}, "ground_state": {"method": "r²SCAN+rVV10", "program": "dft", "energy_above_hull_meV_per_atom": 49}, "notes_on_the_results": {"notes": ["By their coarse meshes of k-points, the list's energies can be several meV off.", "Spins are parallel out to 6.74 Å, and opposed in all of the Ti1–Ti2 pairs at 7.13 Å and in all of the Ti2–Ti2 pairs at 7.13 Å. The spins form alternating (001) layers, 6.8 Å apart.", "This is the lowest state found from 11 collinear starts. The list's distances and energies, per Ti, are from rougher runs with fewer k-points, on the structure relaxed from parallel spins. With the two compared states relaxed and with the full k-points, this state lies 5.8 meV per Ti below parallel spins. The list leaves out further states, from +10.8 up."]}}